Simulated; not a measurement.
{"material": "amorphous SiO₂/largely crystalline HfO₂ with an oxide layer of 75% Ge and 25% Pm", "family": "dipole layers between amorphous silica and largely crystalline hafnia", "design": {"dopant": "Ge", "codopant": "Pm", "share": 25}, "added_cations_1e14_per_cm2": {"Ge": 5.44, "Pm": 1.81}, "method": "Learned potentials made this structure. NEP89 quenched the two films, and PET-MAD relaxed them, and then, with every mass set to 25 u, melted the middle of the stack at 5000 K, held it at 3200 K for 4.5 ps, cooled it to 1400 K in 9 ps and then to 100 K, and relaxed it. r²SCAN in our DFT code at 500 eV (PAW, Γ point, dipole correction) then relaxed it for up to 12 steps, towards 0.12 eV/Å. Atoms tagged 0 stayed where the potentials put them, and those tagged 2 moved as one body. The undoped stacks' and crystalline oxides' values were calculated beforehand in our DFT code, with the same PAW files. A threshold shift is the vacuum step of a blank, which is the same stack with a layer of HfO₂, less this stack's. The learned potential is poor for open 4f shells, so it melted La in place of Pm, and only the DFT relaxation tells the two apart. There Pm is trivalent, with its 4f electrons held in the core, so their levels are left out of the gap.", "check_against_measurements": "This method missed its check: for six elements, differences between mean shifts were 0.32 V off, where 0.25 was allowed and predicting no change gives 0.44. That supports a large change's direction, and not its size. The other quantities are unchecked. No measured shift was compared for Ge. No measured shift was compared for Pm.", "limits": "There is no silicon channel, gate metal or fixed charge, and the layer was put at the interface by hand. The potentials have no explicit long-range electrostatics. PET-MAD's energies favour large dipoles more than r²SCAN's do, so it probably exaggerates differences between layers. The slab's free faces can set its gap. The melt's height is fixed by an assumed volume for each oxide, which the added thickness mostly repeats.", "note": "This is one small glass. Its step scatters from glass to glass by 0.6 to 1.2 V, depending on the layer, so only the mean of many is a prediction. A state's shares are as our DFT code divides it among the atoms, and another division would give other shares.", "caution": "Some of these results are doubtful; see the notes after them.", "zero_of_the_shifts": "The blank only adds HfO₂ to HfO₂, which should shift nothing, yet its vacuum step lies 0.26 ± 0.05 V from that of the stack with no layer, for an unknown cause. So the zero of these shifts is unsure by about that much, and those from the blank were mostly more negative than the measured ones. This layer's mean shift is negative from the blank and positive from the stack with no layer, so the calculation doesn't show which way it moves a threshold.", "threshold_shift_of_all_cells_V": {"mean": -0.128, "standard_error": 0.075, "cells": 126, "mean_from_the_stack_with_no_layer": 0.147}, "r2SCAN": {"vacuum_step_hafnia_less_silica_eV": -2.61, "slab_gap_eV": 2.898, "highest_filled_state_shares": {"O": 0.96, "Si": 0.03, "Hf": 0.0, "Ge": 0.0, "Pm": 0.01}, "lowest_empty_state_shares": {"O": 0.51, "Si": 0.0, "Hf": 0.2, "Ge": 0.29, "Pm": 0.0}, "threshold_shift_V": 0.224, "largest_force_left_eV_per_angstrom": 0.086, "dopants": {"Ge": {"effective_coordination_number": 4.04, "oxygen_bond_angstrom": 1.769, "share_of_its_oxygens_on_Si": 0.29, "share_of_its_oxygens_on_Hf": 0.52}, "Pm": {"effective_coordination_number": 3.89, "oxygen_bond_angstrom": 2.291, "share_of_its_oxygens_on_Si": 0.56, "share_of_its_oxygens_on_Hf": 0.44}}, "Si_O_Si_bridges": 42, "oxygens_on_one_Si": 12, "O_O_bonds": 0}, "structure_from_the_learned_potentials": {"cell_angstrom": [10.5, 10.5, 29.0], "elements": "O Si Si Si O O O Si O O O Si Si O Si O Si Si Si O Si O O Si O O O Si Si O O O O O Si O O Si O O Si O O O O Si O O Si O O O O Si O Si O O O Si Si O O Si O O O O O O O O Hf O O Hf O O O O Hf O O Hf Hf O Hf O O O Hf O Hf O O O O O Hf O Hf O O O Hf O O Hf O O Hf Hf O O Hf O O O O Hf Hf O O O O Hf O Hf O O Hf O O O Hf O O O Hf O Hf O O Hf O O O O Ge O Pm Ge O O Pm O O Ge Ge O O Ge Ge O O O O", "tags": "11100011111001000110111001011001110001011000001100101011000001110010000121212211121221122211111221212111221211112122221122111122221211222222112111111111111111111111111", "positions_angstrom": [[6.592, 6.132, 10.019], [3.695, 3.671, 11.182], [6.357, 7.379, 9.023], [1.159, 3.825, 5.83], [6.919, 7.622, 5.846], [6.469, 1.469, 6.067], [9.99, 4.253, 9.778], [6.424, 5.291, 11.398], [9.634, 1.73, 19.992], [7.505, 0.069, 11.184], [3.34, 2.087, 11.248], [8.874, 3.632, 6.155], [10.361, 4.846, 8.33], [2.331, 2.721, 17.93], [3.841, 4.795, 5.634], [1.033, 4.197, 7.416], [7.846, 0.888, 6.744], [7.347, 1.002, 9.868], [4.794, 9.986, 9.701], [4.77, 3.497, 5.235], [6.984, 7.292, 13.597], [1.585, 10.481, 10.577], [9.875, 9.058, 15.4], [8.081, 8.376, 6.729], [1.217, 0.791, 8.066], [6.181, 6.409, 12.521], [1.856, 8.238, 7.247], [4.476, 8.196, 15.321], [0.478, 0.028, 9.309], [8.982, 2.022, 6.449], [10.392, 9.069, 8.699], [2.45, 4.418, 11.931], [5.529, 8.544, 9.756], [10.197, 3.61, 18.417], [2.26, 1.358, 6.964], [3.602, 4.779, 7.233], [3.718, 9.927, 8.457], [8.942, 3.611, 10.865], [2.317, 4.683, 5.041], [5.191, 4.212, 11.621], [3.421, 0.496, 14.361], [7.567, 8.204, 8.289], [1.594, 2.268, 5.815], [10.159, 4.002, 5.204], [4.715, 6.122, 5.312], [6.066, 3.047, 6.118], [0.335, 5.894, 13.178], [5.699, 0.832, 9.606], [0.318, 7.854, 7.723], [0.245, 6.421, 8.496], [7.24, 0.446, 15.445], [8.157, 9.908, 6.188], [1.085, 3.394, 14.212], [4.162, 3.597, 8.175], [9.763, 0.62, 10.137], [3.026, 5.739, 16.394], [7.372, 3.883, 5.593], [3.384, 2.216, 7.776], [7.768, 0.681, 8.33], [3.17, 9.232, 7.081], [5.41, 7.195, 6.322], [3.751, 4.074, 9.627], [7.897, 4.634, 11.586], [2.822, 0.56, 11.471], [5.585, 6.609, 7.837], [2.811, 0.039, 6.187], [4.028, 10.06, 11.128], [9.612, 7.793, 6.602], [8.996, 4.578, 7.478], [4.389, 8.449, 6.39], [5.712, 3.369, 7.69], [3.457, 6.901, 15.337], [4.248, 0.017, 23.53], [1.898, 8.851, 20.416], [5.72, 0.018, 22.145], [3.209, 0.076, 19.863], [2.956, 8.774, 23.902], [8.241, 7.016, 21.951], [7.074, 0.095, 18.27], [7.174, 8.84, 20.248], [9.134, 0.185, 16.023], [8.244, 3.517, 21.952], [9.682, 8.73, 19.797], [4.248, 3.518, 23.533], [6.832, 5.27, 22.437], [2.828, 1.458, 15.538], [0.36, 5.522, 18.444], [5.716, 7.018, 22.143], [0.149, 1.767, 23.953], [0.149, 8.769, 23.956], [5.83, 1.786, 18.722], [9.611, 5.41, 20.113], [8.625, 3.58, 19.877], [7.114, 1.674, 20.329], [4.603, 3.463, 18.304], [2.995, 0.018, 21.944], [5.396, 8.766, 23.958], [1.64, 10.327, 18.441], [9.5, 3.517, 23.533], [4.285, 8.574, 19.777], [1.582, 5.272, 22.431], [1.833, 1.787, 20.228], [6.629, 7.053, 18.509], [9.654, 0.096, 18.036], [1.586, 1.769, 22.43], [0.464, 7.021, 22.14], [4.411, 5.268, 20.109], [6.836, 1.768, 22.438], [9.343, 6.657, 17.892], [5.245, 2.026, 16.519], [5.79, 8.96, 18.492], [8.295, 6.986, 19.724], [5.72, 3.518, 22.146], [7.127, 5.24, 20.235], [1.584, 8.77, 22.428], [0.469, 0.019, 22.139], [0.147, 5.269, 23.956], [5.394, 5.269, 23.959], [3.759, 6.066, 17.84], [3.224, 3.478, 19.836], [9.498, 7.018, 23.533], [8.246, 0.012, 21.952], [4.395, 1.826, 20.224], [8.212, 8.218, 13.172], [1.457, 7.379, 18.507], [8.432, 0.043, 19.795], [2.993, 3.52, 21.949], [9.503, 0.015, 23.532], [8.207, 5.27, 23.906], [8.209, 1.77, 23.908], [0.501, 1.707, 18.45], [2.953, 5.274, 23.902], [1.387, 5.633, 16.565], [6.754, 3.169, 14.372], [6.834, 8.768, 22.436], [2.989, 7.027, 21.947], [0.468, 3.52, 22.14], [2.957, 1.771, 23.901], [4.245, 7.02, 23.531], [5.397, 1.768, 23.959], [3.184, 6.854, 19.768], [7.199, 3.422, 18.46], [8.207, 8.767, 23.909], [5.873, 5.124, 18.505], [10.467, 1.803, 16.408], [5.781, 8.025, 14.392], [5.027, 8.473, 16.79], [7.74, 6.113, 14.545], [6.1, 1.657, 14.998], [10.062, 3.254, 12.037], [10.061, 6.785, 15.082], [0.866, 4.327, 12.704], [7.918, 2.507, 10.261], [4.551, 0.178, 18.395], [9.296, 10.194, 12.264], [4.873, 1.11, 13.895], [3.538, 4.287, 15.824], [7.377, 4.532, 15.291], [0.756, 8.896, 19.05], [6.342, 5.031, 16.546], [3.583, 9.463, 14.834], [10.158, 2.733, 14.923], [3.533, 2.719, 16.59], [9.128, 4.118, 15.441], [2.425, 0.464, 13.061], [9.452, 1.294, 14.197], [1.826, 5.172, 20.04]]}, "structure_after_r2SCAN": {"cell_angstrom": [10.5, 10.5, 29.0], "elements": "O Si Si Si O O O Si O O O Si Si O Si O Si Si Si O Si O O Si O O O Si Si O O O O O Si O O Si O O Si O O O O Si O O Si O O O O Si O Si O O O Si Si O O Si O O O O O O O O Hf O O Hf O O O O Hf O O Hf Hf O Hf O O O Hf O Hf O O O O O Hf O Hf O O O Hf O O Hf O O Hf Hf O O Hf O O O O Hf Hf O O O O Hf O Hf O O Hf O O O Hf O O O Hf O Hf O O Hf O O O O Ge O Pm Ge O O Pm O O Ge Ge O O Ge Ge O O O O", "tags": "11100011111001000110111001011001110001011000001100101011000001110010000121212211121221122211111221212111221211112122221122111122221211222222112111111111111111111111111", "positions_angstrom": [[6.64, 6.122, 10.006], [3.756, 3.625, 11.166], [6.367, 7.368, 9.015], [1.159, 3.825, 5.83], [6.919, 7.622, 5.846], [6.469, 1.469, 6.067], [10.036, 4.228, 9.779], [6.476, 5.237, 11.354], [9.774, 1.534, 19.867], [7.454, 0.081, 11.156], [3.379, 2.051, 11.244], [8.874, 3.632, 6.155], [10.361, 4.846, 8.33], [2.449, 2.56, 17.826], [3.841, 4.795, 5.634], [1.033, 4.197, 7.416], [7.846, 0.888, 6.744], [7.309, 1.017, 9.847], [4.807, 9.972, 9.681], [4.77, 3.497, 5.235], [7.102, 7.192, 13.537], [1.649, 10.453, 10.539], [10.04, 8.814, 15.361], [8.081, 8.376, 6.729], [1.217, 0.791, 8.066], [6.231, 6.32, 12.511], [1.856, 8.238, 7.247], [4.576, 8.047, 15.222], [0.511, 0.008, 9.309], [8.982, 2.022, 6.449], [10.392, 9.069, 8.699], [2.536, 4.392, 11.923], [5.549, 8.537, 9.749], [10.308, 3.415, 18.285], [2.26, 1.358, 6.964], [3.602, 4.779, 7.233], [3.718, 9.927, 8.457], [8.989, 3.573, 10.851], [2.317, 4.683, 5.041], [5.267, 4.136, 11.581], [3.532, 0.343, 14.289], [7.567, 8.204, 8.289], [1.594, 2.268, 5.815], [10.159, 4.002, 5.204], [4.715, 6.122, 5.312], [6.066, 3.047, 6.118], [0.449, 5.802, 13.178], [5.671, 0.848, 9.572], [0.318, 7.854, 7.723], [0.245, 6.421, 8.496], [7.404, 0.306, 15.35], [8.157, 9.908, 6.188], [1.218, 3.227, 14.108], [4.162, 3.597, 8.175], [9.818, 0.593, 10.174], [3.134, 5.568, 16.245], [7.372, 3.883, 5.593], [3.384, 2.216, 7.776], [7.768, 0.681, 8.33], [3.17, 9.232, 7.081], [5.41, 7.195, 6.322], [3.766, 4.068, 9.628], [7.956, 4.607, 11.57], [2.864, 0.52, 11.448], [5.585, 6.609, 7.837], [2.811, 0.039, 6.187], [4.076, 10.025, 11.125], [9.612, 7.793, 6.602], [8.996, 4.578, 7.478], [4.389, 8.449, 6.39], [5.712, 3.369, 7.69], [3.599, 6.728, 15.207], [4.405, -0.188, 23.398], [2.021, 8.675, 20.287], [5.877, -0.187, 22.014], [3.328, -0.109, 19.727], [3.112, 8.57, 23.771], [8.397, 6.812, 21.819], [7.186, -0.116, 18.159], [7.32, 8.633, 20.126], [9.304, -0.024, 15.87], [8.4, 3.312, 21.82], [9.818, 8.537, 19.63], [4.405, 3.313, 23.401], [6.989, 5.066, 22.305], [2.975, 1.283, 15.497], [0.498, 5.312, 18.313], [5.872, 6.814, 22.011], [0.306, 1.562, 23.822], [0.305, 8.564, 23.824], [5.963, 1.585, 18.588], [9.755, 5.226, 19.982], [8.762, 3.383, 19.742], [7.256, 1.479, 20.198], [4.722, 3.273, 18.161], [3.151, -0.186, 21.813], [5.553, 8.562, 23.826], [1.761, 10.131, 18.3], [9.657, 3.312, 23.402], [4.407, 8.374, 19.66], [1.738, 5.067, 22.299], [1.966, 1.583, 20.1], [6.764, 6.855, 18.372], [9.759, -0.054, 17.896], [1.742, 1.565, 22.298], [0.621, 6.816, 22.008], [4.556, 5.069, 19.972], [6.992, 1.563, 22.306], [9.477, 6.432, 17.749], [5.407, 1.858, 16.405], [5.904, 8.758, 18.378], [8.434, 6.788, 19.576], [5.877, 3.314, 22.014], [7.271, 5.04, 20.095], [1.741, 8.565, 22.297], [0.626, -0.185, 22.008], [0.303, 5.064, 23.824], [5.55, 5.064, 23.827], [3.855, 5.855, 17.708], [3.352, 3.286, 19.703], [9.655, 6.814, 23.401], [8.403, -0.193, 21.821], [4.533, 1.644, 20.09], [8.309, 8.121, 13.074], [1.59, 7.164, 18.411], [8.565, -0.15, 19.655], [3.149, 3.315, 21.817], [9.66, -0.189, 23.4], [8.363, 5.066, 23.775], [8.366, 1.565, 23.776], [0.62, 1.523, 18.302], [3.109, 5.069, 23.77], [1.489, 5.492, 16.411], [6.89, 2.99, 14.223], [6.99, 8.564, 22.304], [3.145, 6.823, 21.815], [0.624, 3.316, 22.009], [3.113, 1.566, 23.77], [4.402, 6.815, 23.399], [5.553, 1.563, 23.827], [3.329, 6.645, 19.633], [7.327, 3.223, 18.336], [8.363, 8.563, 23.777], [6.014, 4.925, 18.348], [10.584, 1.629, 16.258], [5.935, 7.941, 14.367], [5.079, 8.285, 16.716], [7.882, 5.996, 14.467], [6.238, 1.483, 14.875], [10.1, 3.222, 12.034], [10.134, 6.589, 15.047], [0.956, 4.248, 12.666], [7.945, 2.494, 10.237], [4.67, -0.012, 18.277], [9.242, 10.085, 12.138], [4.993, 0.922, 13.807], [3.643, 4.114, 15.692], [7.51, 4.368, 15.124], [0.902, 8.694, 18.908], [6.478, 4.816, 16.404], [3.671, 9.296, 14.732], [10.28, 2.538, 14.755], [3.688, 2.567, 16.497], [9.252, 3.935, 15.283], [2.493, 0.383, 13.036], [9.62, 1.061, 14.033], [1.961, 4.968, 19.926]]}, "notes_on_the_results": {"known_limit": "Where our DFT code holds a lanthanide's 4f shell in the core, it uses pslibrary's PAW files with an added f projector. That projector was set by agreement with VASP, so a repeat in VASP isn't wholly independent. "}, "run_times": ["melt and quench of 2 cells with the learned potential PET-MAD, 64 runs (167 atoms): 2,065 to 4,726 s each on 4 vCPUs (AMD EPYC, Intel Xeon).", "r²SCAN relaxation in our DFT code, 127 runs (167 atoms): 105 to 1,175 s each on 16 vCPUs (AMD EPYC, Intel Xeon).", "HSE06 single point in our DFT code, 4 runs (167 atoms): 451 to 855 s each on 16 vCPUs (AMD EPYC)."]}